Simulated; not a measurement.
{"formula": "Ba4CeZr3O12", "space_group": "Im-3m", "property": "relaxed structure and formation energy", "method": {"name": "r²SCAN", "program": "dft", "known_error": "On oxides and halides in our tests, it missed measured formation enthalpies by 0.07 eV per atom and volumes by 1% on average. Its competing phases and elements may have used any of our builds. Put on one zero, their energies agreed within 0.13 meV per atom in nine of ten, but about one magnetic run in fifty ended in another state."}, "notes": ["A learned potential took the relaxation's first steps, and DFT finished it. No distortion of lower symmetry was looked for, except any that an order of spins or orbitals brings, so the crystal may be unstable against one.", "The hull is built from a list of measured and predicted phases of these elements, in the same method. Most of those were relaxed by a learned potential and then loosely by DFT, which in a few left the potential's cell as it was.", "In our tests the cohesive energies of 22 transition metals missed by 0.4 eV per atom on average, and a compound carries its elements' errors in proportion.", "A label such as O1 counts that element's sites, in the structure's order.", "The formation energy is relative to bcc Ba, fcc Ce, ω-Zr (lower in r²SCAN than its usual form) and O₂ molecules.", "Our list of phases has no other structure of this formula, so none was compared.", "The gap in r²SCAN is typically 20 to 30% too narrow, by our tests."], "caution": "Some of these results are doubtful; see the notes after them.", "values": {"formation_energy_eV_per_atom": -3.53, "energy_above_hull_meV_per_atom": 23, "cohesive_energy_eV_per_atom": 6.69, "band_gap_eV": 2.71, "density_g_per_cm3": 6.18, "volume_Å3_per_atom": 15.52, "magnetic_order": "none", "dimensions_of_bonding": 3, "is_polar": false, "nearest_neighbours_Å": {"Zr–O": 2.06, "Ce–O": 2.2, "Ba–O": 3.02}, "neighbours": {"Ba": "12 O at 3.02 Å [BaO₁₂ cuboctahedron]", "Ce": "6 O at 2.20 Å [CeO₆ octahedron]", "Zr": "6 O (2 at 2.06 and 4 at 2.13 Å) [ZrO₆ octahedron]", "O1": "2 Zr at 2.13 Å (180° apart) and 4 Ba at 3.02 Å", "O2": "1 Zr at 2.06 Å, 1 Ce at 2.20 Å and 4 Ba at 3.02 Å"}, "shortest_distances_of_other_pairs_Å": {"Ba–Ce": 3.69, "Ba–Zr": 3.69}, "lowest_mixture_of_other_formulas": [{"formula": "BaZrO3", "space_group": "Pm-3m", "share_of_atoms": 0.75, "formation_energy_eV_per_atom": -3.596, "structure_is_from": "the Materials Project"}, {"formula": "BaCeO3", "space_group": "Pnma", "share_of_atoms": 0.25, "formation_energy_eV_per_atom": -3.428, "structure_is_from": "the Materials Project"}], "energy_above_that_mixture_meV_per_atom": 23}, "structure": {"cell": {"a": 8.531}, "sites": [["Ba", "8c", 0.25, 0.25, 0.25], ["Ce", "2a", 0, 0, 0], ["Zr", "6b", 0, 0.5, 0.5], ["O", "12d", 0.25, 0, 0.5], ["O", "12e", 0.2583, 0, 0]], "relaxed_in": "r²SCAN", "before_relaxation": {"source": "a calculated one from the Alexandria database", "space_group": "Im-3m", "cell": {"a": 8.621}, "sites": [["Ba", "8c", 0.25, 0.25, 0.25], ["Ce", "2a", 0, 0, 0], ["Zr", "6b", 0, 0.5, 0.5], ["O", "12d", 0.25, 0, 0.5], ["O", "12e", 0.2573, 0, 0]]}}, "notes_on_the_results": {"notes": ["Through its 12 O, Ba shares faces with 6 Ba, 2 Ce and 6 Zr, and corners with 12 Ba. Through its 6 O, Ce shares faces with 8 Ba, and corners with 6 Zr. Through its 6 O, Zr shares faces with 8 Ba, and corners with 2 Ce and 4 Zr (Zr–O–Zr 180°).", "No moments survive from a start with parallel spins.", "Whether the band gap is direct is left open, since the calculated cell is nearly 4 copies of a smaller one, whose bands it folds together."]}, "run_times": {"relaxation_and_ground_state": ["The learned potential PET-MAD, first guess at the structure, which DFT may not use (20 atoms): 10 s on 4 vCPUs (AMD EPYC).", "r²SCAN single point, 2 runs (20 atoms): 21 s (5×5×5 k-mesh) and 32 s (3×3×3 k-mesh, spin-polarised) on 4 vCPUs (Intel Xeon).", "r²SCAN relaxation (20 atoms, 3×3×3 k-mesh, 5 steps): 28 s on 4 vCPUs (Intel Xeon).", "r²SCAN single point with band energies, 2 runs (20 atoms, 3×3×3 k-mesh): 11 s (bands at 20 k-points) and 12 s (bands at 11 k-points) on 4 vCPUs (Intel Xeon).", "Together these used 7.6 vCPU-minutes."]}}